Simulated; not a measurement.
{"formula": "Li2CePrO2Se2", "space_group": "P4mm", "property": "magnetic ground state among collinear orders", "method": {"name": "r²SCAN", "program": "our DFT code", "known_error": "On compounds of Ce, Yb and the actinides in our tests, it told rightly whether a magnet has a net moment or is an antiferromagnet in 29 of 41, and gave moments to 30 of 43 that have no magnetic order. Its competing phases and elements may have used any of our builds. Put on one zero, their energies agreed within 0.13 meV per atom in nine of ten, but about one magnetic run in fifty ended in another state."}, "notes": ["The moments are spins alone, and a site's is that within a sphere whose radius is about 0.4 of its atom's shortest bond.", "Pr is calculated as trivalent, with its 4f electrons held in the core, so their moment and levels are left out. Its PAW file is pslibrary's, regenerated with an added f projector that was set by agreement with VASP.", "The moment on Ce is the spin alone, without the orbital moment, which opposes the spin and is usually larger."], "caution": "Some of these results are doubtful; see the notes after them.", "structure": {"cell": {"a": 4.056, "c": 9.045}, "sites": [["Li", "2c", 0.5, 0, 0], ["Ce", "1a", 0, 0, 0.3671], ["Pr", "1b", 0.5, 0.5, 0.6326], ["O", "2c", 0.5, 0, 0.4977], ["Se", "1a", 0, 0, 0.8263], ["Se", "1b", 0.5, 0.5, 0.1691]], "relaxed_in": "r²SCAN", "starting_structure": "a calculated one from the Open Quantum Materials Database"}, "values": {"magnetic_order_without_the_4f_moments_of_Pr": "antiferromagnetic", "kind_of_order_is_decided_in_this_method": false, "net_moment_without_the_4f_moments_of_Pr_μB_per_formula_unit": 0.0, "site_moments_without_the_4f_moments_of_Pr_μB": {"Ce": [0.93, -0.93]}, "list_of_orders": [{"order": "the ground state's order (spins opposed in 3/4 of the Ce–Ce pairs at 4.05 Å and none at 9.06 Å)", "energy_meV_per_magnetic_atom": -84}, {"order": "parallel spins", "energy_meV_per_magnetic_atom": 0}, {"order": "spins opposed in none of the Ce–Ce pairs at 4.05 Å and all at 9.06 Å", "energy_meV_per_magnetic_atom": 0.2}, {"order": "spins opposed in half of the Ce–Ce pairs at 4.05 Å and all at 9.06 Å", "energy_meV_per_magnetic_atom": 2.8}, {"order": "spins opposed in all of the Ce–Ce pairs at 4.05 Å and all at 9.06 Å", "energy_meV_per_magnetic_atom": 5.0}]}, "ground_state": {"method": "r²SCAN", "program": "our DFT code", "energy_above_hull_meV_per_atom": 0}, "notes_on_the_results": {"notes": ["By their coarse meshes of k-points, the list's energies can be several meV off.", "r²SCAN leaves the 4f electron of trivalent Ce at the Fermi level, which can make an insulator a metal. A partly filled 4f shell has several states in r²SCAN, and a calculation can end in one that is up to 0.1 eV per atom above the lowest. Pr's filled 4f level can really lie above the anions' bands, and narrow the gap greatly.", "The magnetic order is undecided, since the states that were compared may fill their orbitals differently. The values are for the one that ends lowest. Spins are opposed in 3/4 of the Ce–Ce pairs at 4.06 Å and in half at 5.74 Å. The spins form (210) layers 1.8 Å apart, two up and two down.", "This is the lowest state found from eight collinear starts. The list's distances and energies, per Ce, are from rougher runs with fewer k-points, on the structure relaxed from parallel spins. With the two compared states relaxed and with the full k-points, this state lies 86 meV per Ce below parallel spins. The list leaves out further states, from +3.0 up.", "In our runs on such 4f spins, the parallel order and the best opposed one mostly lie within a few meV, so a difference this large probably comes from another filling of the 4f orbitals. So the order is in doubt.", "In its magnetic order, a distortion shifts atoms by up to 0.01 Å, which is averaged out in the structure that is given.", "Beside the open 4f shell of trivalent Ce, the gap in r²SCAN usually opens at the 4f levels, and one of this size was typically a third of HSE06's in our tests."]}}